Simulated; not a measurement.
{"formula": "Fe3B", "space_group": "Cmcm", "property": "relaxed structure and formation energy", "method": {"name": "r²SCAN", "program": "dft", "known_error": "On magnetic metals in our tests, it missed measured formation enthalpies by 0.08 eV per atom and volumes by 2% on average. Its competing phases and elements may have used one too. Put on one zero, their energies agreed within 0.13 meV per atom in nine of ten, but about one magnetic run in fifty ended in another state."}, "notes": ["A learned potential took the relaxation's first steps, and DFT finished it. No distortion of lower symmetry was looked for, except any that an order of spins or orbitals brings, so the crystal may be unstable against one.", "The hull is built from a list of measured and predicted phases of these elements, in the same method. Most of those were relaxed by a learned potential and then loosely by DFT, which in a few left the potential's cell as it was.", "In our tests the cohesive energies of 22 transition metals missed by 0.4 eV per atom on average, and a compound carries its elements' errors in proportion.", "The states at the Fermi level are averaged over about 0.1 eV.", "A label such as Fe1 counts that element's sites, in the structure's order.", "The formation energy is relative to ferromagnetic bcc Fe and α-rhombohedral B.", "r²SCAN puts the magnetic metals Cr, Fe and Co too low in energy beside many of their compounds, so one that has been made can seem unstable, most of all where that element is among its competing phases. In our tests, the formation energies of CoSb, Co₂P, Zr₂Co, HfCo₂, FeGe, FeSi and Cr₃Si lay about 0.1 to 0.2 eV per atom above measured ones, but those of Pt's alloys with Cr or Fe (CrPt₃, FePt, FePt₃ and Fe₃Pt) lay about as far below.", "r²SCAN can give a metal moments that are too large, or that the real one lacks, and can choose the wrong order."], "structure": {"cell": {"a": 2.93, "b": 8.169, "c": 6.637}, "sites": [["Fe", "4c", 0, 0.0528, 0.25], ["Fe", "8f", 0, 0.3553, 0.0571], ["B", "4c", 0, 0.7584, 0.25]], "relaxed_in": "r²SCAN", "before_relaxation": {"source": "a calculated one from the Alexandria database", "space_group": "Cmcm", "cell": {"a": 2.876, "b": 8.193, "c": 6.608}, "sites": [["Fe", "4c", 0, 0.0618, 0.25], ["Fe", "8f", 0, 0.3578, 0.0569], ["B", "4c", 0, 0.7618, 0.25]]}}, "values": {"formation_energy_eV_per_atom": -0.168, "energy_above_hull_meV_per_atom": 15, "cohesive_energy_eV_per_atom": 5.21, "band_gap_eV": 0.0, "states_at_fermi_level_per_eV_per_atom": 0.38, "unenhanced_sommerfeld_coefficient_mJ_per_K2_per_mol_of_atoms": 0.88, "density_g_per_cm3": 7.46, "volume_Å3_per_atom": 9.93, "magnetic_order": "ferromagnetic", "kind_of_order_is_decided_in_this_method": true, "net_moment_μB_per_formula_unit": 7.25, "dimensions_of_bonding": 3, "is_polar": false, "nearest_neighbours_Å": {"Fe–B": 2.1}, "neighbours": {"Fe1": "3 B (2 at 2.23 and 1 at 2.40 Å) and 12 Fe at 2.53 to 2.93 Å", "Fe2": "3 B (2 at 2.10 and 1 at 2.24 Å) and 11 Fe at 2.38 to 2.93 Å", "B": "9 Fe at 2.10 to 2.40 Å"}, "lowest_mixture_of_other_formulas": [{"formula": "Fe2B", "space_group": "I4/mcm", "share_of_atoms": 0.75, "formation_energy_eV_per_atom": -0.243, "structure_is_from": "the Materials Project"}, {"formula": "Fe", "share_of_atoms": 0.25}], "energy_above_that_mixture_meV_per_atom": 15}, "measured": ["Measured on Fe3B (tetragonal, I-4): density 7.3 g/cm³ (theoretical density).", "Measured on Fe3B (tetragonal, I-4): density 7.3 g/cm³.", "Measured on Fe3B (phase not stated): density 7.383 g/cm³ (X-ray)."], "notes_on_the_results": {"notes": ["Another structure of this formula, one from the Materials Project in space group Pnma, lies 7 meV per atom above the crystal."]}, "run_times": {"relaxation_and_ground_state": ["The learned potential PET-OMat, first guess at the structure, which DFT may not use (8 atoms): 15 s on 4 vCPUs (Intel Xeon).", "r²SCAN single point, 7 runs (8 atoms): from 7 s (600 k-points, light settings) to 21 s (600 k-points, spin-polarised, light settings) on 4 vCPUs (AMD EPYC), summing to 97 s.", "r²SCAN single point, 11 runs (spin-polarised): from 8 s (16 atoms, 288 k-points, light settings) to 16 s (16 atoms, 560 k-points) on 16 vCPUs (AMD EPYC), summing to 2.0 min.", "r²SCAN relaxation, 4 runs (spin-polarised): from 10 s (8 atoms, 600 k-points, 7 steps) to 20 s (16 atoms, 240 k-points, 7 steps) on 16 vCPUs (AMD EPYC), summing to 60 s.", "r²SCAN single point with band energies (8 atoms, 1,080 k-points, bands at 468 k-points, spin-polarised): 23 s on 16 vCPUs (AMD EPYC).", "Together these used 62 vCPU-minutes."]}}